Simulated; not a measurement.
{"formula": "Y5Au2Sn", "space_group": "I4/mcm", "property": "optical response and colour of a metal", "method": {"name": "r²SCAN", "program": "dft", "known_error": "In our tests on 21 metals, its reflectance near 633 nm missed the measured one by 4 percentage points in the median, but by 19 to 28 in copper, TiN and AuAl₂, and in an earlier test by 38 in VN."}, "notes": ["The spectrum is that of independent particles, without local fields or spin–orbit coupling. The free electrons' damping isn't calculated, but taken as 0.1 eV. The transitions between bands are smeared by 0.1 eV, and their lifetimes, which would smooth peaks and dips, are left out.", "A reflectance is a flat surface's at normal incidence, and the colour is that of its mirror reflection in daylight. They and ε are means over polarisations. The film is free-standing and has that mean ε, and the sunlight is AM1.5G. The sphere is far smaller than the wavelength, and a value for a range is a mean over photon energy.", "r²SCAN puts the filled d bands of Au too high, so any transitions from them begin too low, in a true metal by some tenths of an eV.", "The lowest plasmon is taken as the first energy at which ε₁ rises through zero with an ε₂ under 2, or under 5 if that zero is sharp. The strongest peak of energy loss can lie far higher. Over 8 eV ε₁ often grazes zero, so the plasmon can be many eV wide, and another zero could have counted. Its energy hasn't been tested against measurement."], "values": {"unscreened_plasma_energy_of_free_electrons_eV": 2.25, "least_unscreened_plasma_energy_over_polarisations_eV": 2.02, "polarisation_of_plasmon_and_onset": "across c", "lowest_plasmon_eV": 12.43, "interband_onset_eV": null, "reflectance_percent": {"450 nm": 42, "550 nm": 47, "633 nm": 54, "650 nm": 54}, "permittivity_at_633_nm": {"ε1": -3.8, "ε2": 13}, "interband_ε2": {"0.5 eV": 55, "0.75 eV": 38, "1 eV": 35, "1.25 eV": 27, "1.5 eV": 19, "2 eV": 13, "3 eV": 8.6, "5 eV": 7.3}, "plasmonic_quality_−ε1/ε2_at_633_nm": 0.29, "colour_CIELAB": {"L*": 74, "a*": 5, "b*": 7, "C*": 9}, "sunlight_absorbed_by_an_opaque_piece_percent": 46, "daylight_through_a_10_nm_film_percent": 39, "width_of_hyperbolic_range_eV": 0.0, "absorption_of_a_small_sphere_in_water_um2_per_um3": {"400 to 700 nm": 24, "700 to 1350 nm": 6.6}, "mean_interband_ε2_from_800_to_2500_nm": 33}, "structure": {"cell": {"a": 8.023, "c": 13.263}, "sites": [["Y", "4c", 0, 0, 0], ["Y", "16l", 0.1579, 0.6579, 0.1426], ["Au", "8h", 0.3647, 0.8647, 0], ["Sn", "4a", 0, 0, 0.25]], "relaxed_in": "r²SCAN", "starting_structure": "a calculated one from the Alexandria database"}, "ground_state": {"method": "r²SCAN", "program": "dft", "energy_above_hull_meV_per_atom": 27, "magnetic_order": "none"}, "notes_on_the_results": {"notes": ["The free electrons' plasma energy is 2.25 eV (2.4 across c and 2.0 along c). The plasmon is given for light polarised across c, where the crystal conducts best. That polarisation's ε₁ first rises through zero at 0.64 eV, but with an ε₂ of 42 that is too damped to count as a plasmon. The lowest zero that is sharp, or has little loss, is the plasmon at 12.43 eV.", "For light polarised across c, the ε₂ of the transitions between bands is already over 1 at 0.3 eV, the lowest energy that is looked at, so no onset is given. A clear window, in which it stays under 1 just above the plasmon, is looked for only where the plasmon lies under 5 eV.", "At 633 nm, depending on the polarisation, it reflects 53% across c and 56% along c, a contrast of 3 points.", "The absorption of a small sphere of it in water has no strong, clear peak between 0.5 and 5 eV, but rises to 56 μm² per μm³ by 5 eV. The sphere's plasmon needs ε₁ near −3.5 and a small ε₂.", "From 2.34 eV to 3.03 eV, ε₁ is negative for one polarisation and positive for another, and that is the widest of several such stretches. But to count as hyperbolic it has to be larger in size than ε₂ in both, and no such range is 0.05 eV wide. Within that stretch it comes nearest at 2.63 eV, where ε is 2.1 + 9.4i across c and −2.3 + 10i along c."]}, "run_times": {"this_property": ["r²SCAN single point with independent-particle optics (16 atoms, 144 k-points, 36-point k-mesh for the optics, 275 bands, k·p interpolation between the k-points): 2.5 min on 4 vCPUs (Intel Xeon)."]}}